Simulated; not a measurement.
{"reaction": "GaEt3(NHMe2) → GaEt3 + HNMe2", "what": "Loss of NHMe2 from (dimethylamine)triethylgallium as a neutral molecule, in the gas", "ligands": {"Et": "ethyl", "NHMe2": "dimethylamine"}, "about": "Each species is calculated as one uncharged molecule in vacuum, in its lowest form found, whatever its form in a real solid, liquid or vapour. Molecules are chosen to fill series, and some have never been made.", "series": ["Loss of L from GaEt3L as a neutral molecule, in the gas", "Loss of NHMe2 from Ga(NHMe2)Z3 as a neutral molecule, in the gas"], "method": {"program": "The DFT code, in Gaussian basis sets, with all electrons and scalar relativity (X2C).", "structures": "Shapes, conformers and spins were searched with the learned potential OrbMol-v2. The lowest few of each spin were then relaxed in PBE0-D3(BJ), which also gave the harmonic vibrations. That used x2c-TZVPPall on C and H, and the energies' basis on other atoms.", "energies": "Single points on those structures, each with a search for lower electronic states, in x2c-TZVPPall (quadruple zeta from K on) with added diffuse functions, and with no counterpoise correction. Open shells are unrestricted, and so is a singlet where that lowers it. Each species has the spin that is lowest in ωB97M-V, which is the main method. ωB97M(2) is a double hybrid.", "CCSD(T)": "On restricted Hartree–Fock orbitals, in x2c-TZVPPall, plus MP2's change on going to x2c-QZVPPall with added diffuse functions. Hf to Hg instead have cc-pwCVTZ-PP and cc-pwCVQZ-PP, with core potentials. The valence is correlated, with any shells just under it, and the rest is frozen. It isn't extrapolated to a complete basis.", "thermal_terms": "An ideal gas at 1 bar, of rigid rotors with PBE0-D3(BJ)'s unscaled harmonic vibrations. The entropy of modes under about 100 cm⁻¹ is damped by Grimme's formula. Only one conformer counts, so entropies and free energies of floppy molecules are rough. All the methods share these terms, and the spin–orbit shift.", "charges_and_bond_orders": "Intrinsic charges and spin populations come from the DFT code's own form of intrinsic atomic orbitals, and bond orders are Wiberg–Mayer indices in similar orbitals.", "spin_orbit_coupling": "Only degenerate radicals' first-order lowering is counted, from their PBE0 orbitals, or for a free atom from the DFT code's built-in PBE atom."}, "check_against_measurements": "On 25 measured binding enthalpies of neutral ligands (mostly CO on transition metals, and amines and ethers on group 13), ωB97M-V is off by a mean of 13 kJ/mol (12%), and misses the marks that were set beforehand. Its changes between like molecules are 52% off, and 23 of the 27 clear ones have the right sign. The other methods' mean errors are PBE0-D3(BJ) 14% (a miss), r²SCAN-D4 17% (a miss), ωB97M(2) 27% (a miss), CCSD(T) 9.9% on 18. CCSD(T)'s leaves out 2 cases with a free Cu atom or opposed spins, withheld by a rule made after this check showed that such values can be far off.", "check_of_the_search": "Of 139 random reactions that were searched again, with 2.5 times the effort and other random starts, 0 of 263 species and 2 of 32 saddles came out over 4 kJ/mol lower. The largest fall in a barrier was 41 kJ/mol (13%). The reaction enthalpies moved by a mean of 0.1 kJ/mol (0.04%). That leaves out 1 whose repeat hadn't ended.", "products_less_reactants": {"enthalpy_at_298_K_kJ_per_mol": {"ωB97M-V": 86.0, "PBE0-D3(BJ)": 82.2, "r²SCAN-D4": 85.5, "ωB97M(2)": 88.6, "CCSD(T)": 91.4}, "agreement": "The 5 values agree on its sign. They span 9 kJ/mol, or 11% of ωB97M-V's.", "its_parts_kJ_per_mol": {"ωB97M-V electronic energy": 94.6, "spin–orbit shift": 0.0, "PBE0-D3(BJ) zero-point energy": -9.7, "heating to 298 K": 1.2}, "PBE0-D3(BJ)_entropy_at_298_K_J_per_mol_K": 172, "ωB97M-V_Gibbs_energy_at_1_bar_kJ_per_mol": {"298 K": 35, "500 K": 0, "700 K": -34}, "D3(BJ)_dispersion's_part_of_PBE0's_value_kJ_per_mol": 23.7}, "the_broken_bond_in_PBE0-D3(BJ)": {"ligand": "NHMe2", "distances_Å": {"Ga–N": 2.174}, "bond_order": 0.4, "relaxed_force_constant_N_per_m": 74, "ligand's_intrinsic_charge_e": 0.26, "ligand's_Bader_charge_e": 0.11, "electronic_energy_to_part_the_unrelaxed_fragments_kJ_per_mol": 112, "their_relaxation_afterwards_kJ_per_mol": {"the rest": -20, "the ligand": -2}}, "ceilings_on_the_rate": {"method": "A rough ceiling, as no path was searched: the equilibrium constant, times the rate at which the two products would rejoin if every collision of hard spheres 5 Å across did so, and at most kT/h. A barrier to rejoining, a change of spin or the need to line up makes the real rate lower, perhaps by powers of ten. It's the forward rate alone, in the high-pressure limit, so a small molecule at a reactor's pressure can be far slower, and a surface far faster. The rates aren't checked against measurements, and an error of 10 kJ/mol changes one 8-fold at 300 °C. The methods share their entropies, whose error can be tenfold too, and isn't in the spread.", "200 °C": {"log10_of_the_rate_per_s": {"ωB97M-V": 9.3, "PBE0-D3(BJ)": 9.8, "r²SCAN-D4": 9.4, "ωB97M(2)": 9.1, "CCSD(T)": 8.7}, "spread_across_methods_in_powers_of_ten": 1.0, "in_ωB97M-V": {"set_by": "the products' parting", "ΔH_kJ_per_mol": 84, "log10_of_the_prefactor_of_exp(−ΔH/RT)_per_s": 18.6}}, "300 °C": {"log10_of_the_rate_per_s": {"ωB97M-V": 10.9, "PBE0-D3(BJ)": 11.3, "r²SCAN-D4": 11.0, "ωB97M(2)": 10.7, "CCSD(T)": 10.5}, "spread_across_methods_in_powers_of_ten": 0.8, "in_ωB97M-V": {"set_by": "the products' parting", "ΔH_kJ_per_mol": 83, "log10_of_the_prefactor_of_exp(−ΔH/RT)_per_s": 18.5}}, "400 °C": {"log10_of_the_rate_per_s": {"ωB97M-V": 12.0, "PBE0-D3(BJ)": 12.3, "r²SCAN-D4": 12.1, "ωB97M(2)": 11.8, "CCSD(T)": 11.6}, "spread_across_methods_in_powers_of_ten": 0.7, "in_ωB97M-V": {"set_by": "the products' parting", "ΔH_kJ_per_mol": 81, "log10_of_the_prefactor_of_exp(−ΔH/RT)_per_s": 18.3}}}, "species": [{"species": "GaEt3(NHMe2)", "name": "(dimethylamine)triethylgallium", "formula": "C8H22GaN", "spin": "singlet", "starts_relaxed": {"by the learned potential": 48, "by DFT, until clearly higher": 2}, "in_PBE0-D3(BJ)": {"bonds_to_the_centre": [{"ligand": "Et", "count": 3, "distances_Å": {"Ga–C": 1.994}, "bond_order": 0.83, "relaxed_force_constant_N_per_m": 204, "ligand's_intrinsic_charge_e": -0.34}, {"ligand": "NHMe2", "count": 1, "distances_Å": {"Ga–N": 2.174}, "bond_order": 0.4, "relaxed_force_constant_N_per_m": 74, "ligand's_intrinsic_charge_e": 0.26}], "angles_degrees": {"C–Ga–C": [115, 118, 119], "C–Ga–N": [98, 99, 102]}, "centre's_charge_e": {"intrinsic": 0.75, "Bader": 1.34}, "dipole_moment_D": 4.14, "highest_filled_level_eV": -6.19, "orbital_gap_eV": 5.74, "zero_point_energy_kJ_per_mol": 760.4, "entropy_at_298_K_J_per_mol_K": 541, "strongest_harmonic_infrared_bands_[cm⁻¹,km/mol]": [[3011, 112], [3019, 144], [3032, 130], [3079, 100], [3094, 147]], "atoms_Å": "Ga 0.000 0.000 0.000; C -1.603 2.463 -0.388; C -0.350 1.752 -0.887; H -1.823 3.383 -0.939; H -1.521 2.752 0.667; H -2.486 1.822 -0.468; H 0.522 2.410 -0.805; H -0.452 1.547 -1.958; C -2.157 -1.514 -1.287; C -1.584 -1.213 0.097; H -2.456 -0.599 -1.804; H -3.036 -2.166 -1.251; H -1.420 -2.009 -1.926; H -1.314 -2.151 0.593; H -2.363 -0.755 0.719; C 1.828 -2.347 0.017; C 1.801 -0.836 -0.188; H 1.494 -2.630 1.019; H 2.826 -2.776 -0.121; H 1.159 -2.855 -0.682; H 2.169 -0.592 -1.190; H 2.509 -0.351 0.495; C 0.966 1.749 2.303; N 0.027 0.656 2.073; C 0.250 -0.465 2.981; H 0.724 2.581 1.644; H 0.948 2.092 3.343; H 1.973 1.406 2.066; H -0.917 1.002 2.205; H -0.498 -1.235 2.798; H 0.207 -0.157 4.031; H 1.235 -0.888 2.782"}}, {"species": "GaEt3", "name": "triethylgallium (TEGa)", "formula": "C6H15Ga", "spin": "singlet", "starts_relaxed": {"by the learned potential": 32, "by DFT, until clearly higher": 3}, "in_PBE0-D3(BJ)": {"bonds_to_the_centre": [{"ligand": "Et", "count": 3, "distances_Å": {"Ga–C": 1.974}, "bond_order": 0.86, "relaxed_force_constant_N_per_m": 217, "ligand's_intrinsic_charge_e": -0.29}], "angles_degrees": {"C–Ga–C": [120]}, "centre's_charge_e": {"intrinsic": 0.88, "Bader": 1.28}, "dipole_moment_D": 0.02, "highest_filled_level_eV": -6.82, "orbital_gap_eV": 6.27, "zero_point_energy_kJ_per_mol": 507.6, "entropy_at_298_K_J_per_mol_K": 442, "strongest_harmonic_infrared_bands_[cm⁻¹,km/mol]": [[552, 59], [561, 51], [3028, 222], [3091, 105], [3107, 108]], "atoms_Å": "Ga 0.000 0.000 0.000; C 2.707 -1.187 0.289; C 1.537 -1.037 -0.676; H 3.120 -0.216 0.574; H 2.404 -1.682 1.215; H 3.526 -1.773 -0.138; H 1.160 -2.021 -0.981; H 1.864 -0.566 -1.610; C -1.190 1.542 2.240; C 0.019 0.703 1.844; H -1.132 1.892 3.275; H -2.121 0.979 2.142; H -1.291 2.427 1.607; H 0.126 -0.157 2.516; H 0.945 1.273 1.975; C -1.428 -0.180 -2.598; C -1.562 0.319 -1.164; H -1.241 -1.256 -2.635; H -2.328 0.012 -3.190; H -0.595 0.302 -3.115; H -2.427 -0.145 -0.675; H -1.778 1.393 -1.146"}}, {"species": "HNMe2", "name": "dimethylamine", "formula": "C2H7N", "smiles": "CNC", "spin": "singlet"}], "run_times": ["search over shapes, conformers and spins, with the learned potential OrbMol-v2, 3 runs (10 to 32 atoms): 16 to 495 s each on 4 vCPUs (AMD EPYC).", "PBE0-D3(BJ) relaxations and vibrations, in the DFT code (32 atoms): 256 s on 16 vCPUs (AMD EPYC).", "single points in four functionals, with PBE0's charges and bond orders, in the DFT code (32 atoms): 137 s on 16 vCPUs (AMD EPYC).", "PBE0-D3(BJ) relaxations and vibrations, in the DFT code (22 atoms): 119 s on 8 vCPUs (AMD EPYC).", "single points in four functionals, with PBE0's charges and bond orders, in the DFT code (22 atoms): 74 s on 8 vCPUs (AMD EPYC).", "PBE0-D3(BJ) relaxations and vibrations, in the DFT code (10 atoms): 17 s on 4 vCPUs (AMD EPYC).", "single points in four functionals, with PBE0's charges and bond orders, in the DFT code (10 atoms): 28 s on 4 vCPUs (AMD EPYC).", "CCSD(T) in a triple-zeta basis, and MP2 in a quadruple-zeta one, in the DFT code (32 atoms): 43 s on one H200.", "CCSD(T) in a triple-zeta basis, and MP2 in a quadruple-zeta one, in the DFT code (22 atoms): 157 s on 32 vCPUs (AMD EPYC).", "CCSD(T) in a triple-zeta basis, and MP2 in a quadruple-zeta one, in the DFT code (10 atoms): 11 s on 8 vCPUs (AMD EPYC).", "PBE0-D3(BJ) single points of the two unrelaxed fragments, in the DFT code (22 atoms): 11 s on 8 vCPUs (AMD EPYC)."]}